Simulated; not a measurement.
{"formula": "Ni4Si", "space_group": "I4/m", "property": "electric field gradients and quadrupole couplings", "method": {"name": "r²SCAN", "program": "our DFT code", "known_error": "In our tests on 74 crystals, 83 quadrupole couplings of various elements lay typically 10% from the measured ones, and within 25% four times in five, though small ones can be far off."}, "notes": ["The gradients are for atoms at rest. Vzz is the tensor's principal value of largest size. A coupling is the size of eQVzz/h, for the isotope's tabulated quadrupole moment Q (Stone, IAEA, INDC(NDS)-0833, 2021).", "The gradient at Ni is less sure than the known error says. In our repeats of gradients over 0.3 × 10²¹ V/m² that passed our other checks, our DFT code's and VASP's sizes differed by over a quarter at 17 of 48 sites of Ni and 12 of 44 of Ir, against 4% of all others."], "caution": "Some of these results are doubtful; see the notes after them.", "structure": {"cell": {"a": 5.425, "c": 3.542}, "sites": [["Ni", "8h", 0.1995, 0.3971, 0], ["Si", "2a", 0, 0, 0]], "relaxed_in": "r²SCAN", "starting_structure": "a calculated one from the Alexandria database"}, "values": {"sites": {"Ni": {"Vzz_1e21_V_per_m2": 2.42, "asymmetry": 0.94, "Vzz_axis": "at right angles to c", "isotope": "61Ni", "quadrupole_coupling_size_MHz": 9.49, "highest_NQR_line_MHz": 5.39}, "Si": {"Vzz_1e21_V_per_m2": 0.39, "asymmetry": 0.0}}}, "ground_state": {"method": "r²SCAN", "program": "our DFT code", "energy_above_hull_meV_per_atom": 57, "magnetic_order": "none", "kind_of_order_is_decided_in_this_method": false}, "notes_on_the_results": {"notes": ["By Löwdin's projections, Ni's d orbitals hold 8.90 electrons, and dxy + dx²−y² − (dxz + dyz)/2 − dz² is +0.04, with z along the axis of Vzz. These counts move charge from anions to cations, so they compare only between sites with like neighbours, and to about 0.03 electron. A positive imbalance makes Vzz more positive, but uneven p orbitals, which aren't counted, often outweigh it.", "At Si, a coarser mesh of k-points may change the gradient by up to a quarter, or by 0.04 × 10²¹ V/m² where it is small.", "Where the asymmetry is near 1, Vzz's sign and axis say little.", "The remaining notes are on the crystal's structure and ground state.", "The magnetic order is undecided, since the lowest states are too close to rank with confidence."]}, "run_times": {"this_property": ["Our DFT code, r²SCAN single point with electric field gradients (5 atoms, 8,788 k-points): 15 s on 16 vCPUs (AMD EPYC).", "Our DFT code, r²SCAN single point with electric field gradients (5 atoms, 4,000 k-points): 31 s on 4 vCPUs (AMD EPYC).", "Our DFT code, r²SCAN single point (5 atoms, 2,048 k-points): 18 s on 4 vCPUs (AMD EPYC).", "Together these used 7.3 vCPU-minutes."]}}